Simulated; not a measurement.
{"title": "Diffusion of Be through Ta, as an interstitial", "series": ["Be in elemental metals, between the sites", "Guests in Ta, between the sites"], "method": "Plane-wave PAW DFT in our DFT code, in a neutral periodic cell of the ideal crystal, of fixed size, at 0 K, with no zero-point energy or spin–orbit coupling. The learned potential PET-OMat-S 1.0 proposed starting structures, and gives none of the values. r²SCAN relaxed them with quicker settings: a 2×2×2 k-mesh, a smearing of 0.2 eV, coarser grids, larger cores for a host's late metals, and plane waves that fade out around 390 eV. r²SCAN's energies are single points at those structures, on a 5×5×5 mesh (interpolated from a coarser one) with that cutoff at 390 eV and a search for lower electronic and magnetic states, and are extrapolated from a smearing of 0.1 eV to none. PBEsol, RPBE and optB86b-vdW gave single points on the coarse mesh, with spin only where r²SCAN has moments and with those structures stretched to each one's own lattice, and take r²SCAN's correction for the mesh. Tantalum has 13 valence electrons.", "search": "The potential found 2 forms and tried 17 paths between them. r²SCAN then made 11 relaxations, screened the saddles that could matter by single points, and made 5 climbing-image elastic bands, from bent starts. No saddle's vibrations were calculated. The search lets the guest push out a host atom that stays near, but adds no other defect to the ideal crystal. This is diffusion through the perfect lattice, while in a real film grain boundaries are often much faster.", "definitions": "The migration barrier is the highest saddle of the lowest path found on which the guest can travel without end, over the defect's lowest form. The highest saddle over the guest's own element is the solution energy plus the barrier. The guest comes from hexagonal close-packed Be. A relaxation volume is by how much the defect would swell a free crystal, and directions are on the conventional cell's three axes.", "known_errors": "Against measurements, the main method's activation energies, by the lower of both routes, were 24% off on average (0.28 eV, and at worst 56% too low, for Ni in Zr) for 5 fast diffusers in Ti and Zr. Differences between guests in one host were off by 0.26 eV, which is 26% of their mean size, and 6 of the 6 over 0.3 eV had the right sign. That misses our mark for the values. The barrier wasn't checked apart from the other terms. In tests, a final mesh 1.6 times as dense moved 9 barriers by 0.01 eV on average (0.4% of their size, and 0.03 eV at most), and 21 vacancies' formation energies by 0.03 eV on average (1.4% of their size, and 0.13 eV at most). Cells of twice the size moved 14 barriers by 0.09 eV on average (3.0% of their size, and 0.39 eV at most), and 12 vacancies' formation energies by 0.07 eV on average (2.3% of their size, and 0.29 eV at most). VASP in our DFT code's place moved 7 barriers by 0.01 eV on average (0.3% of their size, and 0.02 eV at most), and 4 vacancies' formation energies by 0.01 eV on average (0.3% of their size, and 0.02 eV at most). The search can miss a lower path or form. Of 53 routes that a test searched again, twice as hard and with other potentials, 4 ended with a saddle or a resting form over 0.1 eV lower, and 2 with one that much higher, by up to 23% of the barrier. ", "host": {"name": "Ta", "structure": "body-centred cubic", "space_group": "Im-3m (229)", "r²SCAN lattice constants, Å": [3.305, 3.305, 3.305], "r²SCAN bulk modulus, GPa": 201, "supercell": "108 sites, at least 14.02 Å from their images"}, "values": {"migration barrier, eV": {"r²SCAN": 0.26, "PBEsol": 0.28, "RPBE": 0.26, "optB86b-vdW": 0.28}, "solution energy, eV": {"r²SCAN": 2.47, "PBEsol": 2.7, "RPBE": 2.41, "optB86b-vdW": 2.61}, "highest saddle over the guest's own element, eV": {"r²SCAN": 2.73, "PBEsol": 2.98, "RPBE": 2.67, "optB86b-vdW": 2.9}, "highest saddle over the guest on a host's site, eV": {"r²SCAN": 1.76, "PBEsol": 1.9, "RPBE": 1.71, "optB86b-vdW": 1.82}, "directions": "That barrier is for travel in all three dimensions.", "agreement": "r²SCAN, PBEsol, RPBE and optB86b-vdW put the migration barrier from 0.26 to 0.28 eV, a spread of 8% of r²SCAN's value."}, "rates": {"about": "Each is log₁₀ of a rate in s⁻¹, as ν exp(−E/kT) with that functional's energy. ν is 7.7 THz, the frequency in a sine-shaped well of the limiting hop's r²SCAN height, length and mass. That leaves out the entropy and the number of equivalent hops, which can add two or more decades, and an error of 0.1 eV is 0.75 decades at 400 °C. Where the barrier is under a few kT, this law doesn't hold.", "one interstitial's passages over the highest saddle": {"100 °C": {"r²SCAN": 9.4, "PBEsol": 9.1, "RPBE": 9.3, "optB86b-vdW": 9.1}, "400 °C": {"r²SCAN": 11.0, "PBEsol": 10.8, "RPBE": 10.9, "optB86b-vdW": 10.8}, "800 °C": {"r²SCAN": 11.7, "PBEsol": 11.6, "RPBE": 11.6, "optB86b-vdW": 11.6}}}, "the lowest form, in r²SCAN": {"form": "The guest lies off the sites, 1.65 Å from the nearest.", "guest's nearest atoms' distances, Å": {"Ta": [2.16, 2.17, 2.37, 2.37, 2.37, 2.37]}, "guest's Bader charge, e": 0.15, "guest's Bader volume, Å³": 6.5, "guest's moment, μB": 0.0, "relaxation volume, Å³": 12.3, "atoms around the guest (x y z from it, Å)": "Ta -2.16 0.00 0.00; Ta 2.17 0.00 0.00; Ta 0.00 1.68 -1.68; Ta 0.00 -1.68 -1.68; Ta 0.00 -1.68 1.68; Ta 0.00 1.68 1.68; Ta -1.66 0.00 -3.27; Ta -1.66 3.28 0.00"}, "the highest saddle, in r²SCAN": {"on a hop in which": "the guest moves 1.65 Å", "guest's nearest atoms' distances, Å": {"Ta": [2.2, 2.2, 2.21, 2.21, 2.84, 2.84]}, "guest's Bader charge, e": 0.16, "guest's Bader volume, Å³": 6.8, "guest's moment, μB": 0.0, "relaxation volume, Å³": 12.4, "atoms around the guest (x y z from it, Å)": "Ta 2.01 0.90 0.00; Ta -2.01 0.90 0.00; Ta 0.00 -0.96 1.99; Ta 0.00 -0.96 -1.99; Ta 0.00 2.34 -1.61; Ta 0.00 2.34 1.61; Ta -1.61 -2.40 0.00; Ta 1.61 -2.40 0.00"}, "path": {"about": "Energies here are r²SCAN's with the quicker settings, over form A, which is the lowest with the final ones. These hops can be repeated without end, and each round advances the guest by 0.95 Å along [1 -1 -1] on average.", "forms": {"A": {"energy, eV": 0.0, "form": "The guest lies off the sites, 1.65 Å from the nearest."}}, "hops": [{"from": "A", "to": "A", "in which": "the guest moves 1.65 Å", "top, eV": 0.24}]}, "run_times": ["r²SCAN relaxation of the perfect supercell, in our DFT code (108 atoms): 93 s on 16 vCPUs (AMD EPYC).", "r²SCAN single points at the full cutoff, on the fine mesh with a search for lower electronic states, and on the coarse mesh, in our DFT code (108 atoms): 811 s on 16 vCPUs (AMD EPYC).", "single points in PBEsol, RPBE, optB86b-vdW, in our DFT code (108 atoms): 147 s on 8 vCPUs (AMD EPYC).", "relaxations of a reference crystal or molecule in each functional, in our DFT code, 4 runs (1 to 2 atoms): 5 to 12 s each on 8 vCPUs (AMD EPYC).", "a search for forms and paths with the learned potential PET-OMat-S 1.0, which only proposes structures (109 atoms): 238 s on 8 vCPUs (Intel Xeon).", "a stretch of the search for the lowest path, which is many r²SCAN relaxations and elastic bands, in our DFT code (109 atoms): 142 s on one H100.", "r²SCAN single points at the full cutoff, on the fine mesh with a search for lower electronic states, and on the coarse mesh, in our DFT code, 3 runs (109 atoms): 39 to 51 s each on one H100.", "single points in PBEsol, RPBE, optB86b-vdW, in our DFT code (109 atoms): 30 s on one H100."]}